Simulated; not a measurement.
{"material": "Sn(100) on AlN(10−10) (wurtzite structure)", "family": "metal films on covalent crystals", "design": {"metal": "Sn(100)", "substrate": "AlN(10-10)"}, "interface": "Sn(100) on AlN(10−10) (wurtzite structure)", "metal_structure": "β-tin", "model": "A clean film on a clean face, at 0 K. It is strained to a common cell with at least six of its atoms to a layer, and never to a smaller one or a multiple of that, even where the two lattices match, so it usually meets the face at many different sites. The work of adhesion is the work to part them, or twice the metal's surface energy if that is less. The contact angle follows from it by the Young–Dupré equation.", "method": "r²SCAN+rVV10 with PAW at 450 eV, in the DFT code. The learned potential PET-MAD searched for the face's reconstruction and the film's placing, and DFT relaxed the lowest that it found, with the ceramic's lower half held and the film's outer layers rigid. There is no dipole correction. Each material's crystal and surface energy, and an insulator's band edges, were calculated once beforehand, and aren't among this design's timed runs.", "check_against_measurements": {"summary": "This method failed its check. The work of adhesion was compared with published wetting, mostly read at second hand. Nearly all is of liquid drops, whose works were divided by 0.78, the median ratio of the liquids' measured tensions to the calculated surface energies. On 27 pairs, changes were 0.65 J/m² off, where 0.45 was allowed and predicting none gives 0.61, and the values were 0.7 J/m² too high on average, perhaps because the measured faces were oxidised. Changes of metal on one crystal were 0.44 off, against 0.70, and changes of crystal 0.92, against 0.36. The angle was not scored, and the height and the barrier are unchecked. Only six of the listed crystals were compared, and no film of Sb, Bi or a compound.", "properties": {}}, "work_of_adhesion_J_per_m2": 1.19, "work_to_part_J_per_m2": 1.33, "work_to_part_before_sides_relax_J_per_m2": 1.95, "work_to_part_by_PET_MAD_J_per_m2": 1.01, "given_back_as_sides_relax_J_per_m2": {"film": 0.24, "ceramic": 0.38}, "contact_angle_degrees": 0, "metal_surface_energy_J_per_m2": 0.59, "ceramic_surface_energy_mean_of_both_faces_J_per_m2": 2.61, "first_layer_above_highest_ceramic_atom_angstrom": 2.4, "first_layer_to_nearest_ceramic_atom": {"Sn–Al": {"least_angstrom": 2.82, "mean_angstrom": 2.92, "film_atoms": 10, "film_atoms_near_the_least": 10, "near_means_within_angstrom": 0.35}, "Sn–N": {"least_angstrom": 2.23, "mean_angstrom": 2.83, "film_atoms": 10, "film_atoms_near_the_least": 6, "near_means_within_angstrom": 0.35}}, "in_the_top_angstrom_of_a_cell_of_the_bare_face": "2 N and 2 Al", "area_angstrom2": 92.6, "film_principal_strains": [0.0577, -0.0543], "angle_as_laid_between_film_shortest_in_plane_bond_and_face_shortest_repeat_degrees": 13.5, "k_mesh": [4, 2, 1], "electron_barrier_with_HSE06_edges_eV": 2.58, "ceramic_HSE06_gap_on_its_mesh_eV": 5.63, "barrier_range_over_the_middle_atoms_eV": 0.49, "barrier_definition": "The bulk's HSE06 conduction edge, lined up on the electrostatic potential at the slab's middle atoms, less the slab's r²SCAN+rVV10 Fermi level. The range is the span of those atoms' line-ups. That span is between single sites of a thin, relaxed slab, and isn't the mean's error. In 173 test designs the innermost atoms alone moved the mean by at most about 0.25 eV.", "bulk_HSE06_and_r2SCAN_edges_seconds_on_16_CPUs": 20, "structure_relaxed_by_PET_MAD": {"cell_angstrom": [[6.206, 0.0, 0.0], [0.0, 14.918, 0.0], [0.0, 0.0, 31.441]], "elements": ["Al", "Al", "Al", "Al", "Al", "Al", "N", "N", "N", "N", "N", "N", "Al", "Al", "Al", "Al", "Al", "Al", "N", "N", "N", "N", "N", "N", "Al", "Al", "Al", "Al", "Al", "Al", "N", "N", "N", "N", "N", "N", "Al", "Al", "Al", "Al", "Al", "Al", "N", "N", "N", "N", "N", "N", "Al", "Al", "Al", "Al", "Al", "Al", "N", "N", "N", "N", "N", "N", "Al", "Al", "Al", "Al", "Al", "Al", "N", "N", "N", "N", "N", "N", "Al", "Al", "Al", "Al", "Al", "Al", "N", "N", "N", "N", "N", "N", "Al", "Al", "Al", "Al", "Al", "Al", "N", "N", "N", "N", "N", "N", "Sn", "Sn", "Sn", "Sn", "Sn", "Sn", "Sn", "Sn", "Sn", "Sn", "Sn", "Sn", "Sn", "Sn", "Sn", "Sn", "Sn", "Sn", "Sn", "Sn", "Sn", "Sn", "Sn", "Sn", "Sn", "Sn", "Sn", "Sn", "Sn", "Sn", "Sn", "Sn", "Sn", "Sn", "Sn", "Sn", "Sn", "Sn", "Sn", "Sn"], "positions_angstrom": [[0.0, 5.099, 5.695], [0.0, 10.072, 5.695], [0.0, 0.127, 5.695], [3.103, 5.099, 5.695], [3.103, 10.072, 5.695], [3.103, 0.127, 5.695], [0.0, 1.876, 5.5], [0.0, 6.848, 5.5], [0.0, 11.821, 5.5], [3.103, 1.876, 5.5], [3.103, 6.848, 5.5], [3.103, 11.821, 5.5], [1.552, 2.459, 6.265], [1.552, 7.432, 6.265], [1.552, 12.405, 6.265], [4.654, 2.459, 6.265], [4.654, 7.432, 6.265], [4.654, 12.405, 6.265], [1.552, 4.358, 6.333], [1.552, 9.331, 6.333], [1.552, 14.304, 6.333], [4.655, 4.358, 6.333], [4.655, 9.331, 6.333], [4.655, 14.304, 6.333], [1.552, 4.988, 8.169], [1.552, 9.961, 8.169], [1.552, 0.015, 8.169], [4.654, 4.988, 8.169], [4.654, 9.961, 8.169], [4.654, 0.015, 8.169], [1.551, 1.901, 8.143], [1.551, 6.874, 8.143], [1.551, 11.846, 8.143], [4.654, 1.901, 8.143], [4.654, 6.874, 8.143], [4.654, 11.846, 8.143], [0.0, 2.483, 9.022], [0.0, 7.455, 9.022], [0.0, 12.428, 9.022], [3.103, 2.483, 9.022], [3.103, 7.455, 9.022], [3.103, 12.428, 9.022], [0.0, 4.38, 9.022], [0.0, 9.353, 9.022], [0.0, 14.326, 9.022], [3.103, 4.38, 9.022], [3.103, 9.353, 9.022], [3.103, 14.326, 9.022], [-0.0, 4.988, 10.825], [-0.001, 9.942, 10.828], [-0.001, 14.915, 10.81], [3.103, 4.987, 10.826], [3.102, 9.943, 10.826], [3.102, 14.916, 10.809], [0.0, 1.896, 10.811], [0.001, 6.884, 10.846], [0.001, 11.837, 10.849], [3.103, 1.897, 10.813], [3.104, 6.884, 10.847], [3.104, 11.837, 10.848], [1.55, 2.51, 11.651], [1.553, 7.466, 11.726], [1.552, 12.432, 11.72], [4.657, 2.51, 11.651], [4.656, 7.466, 11.727], [4.655, 12.432, 11.72], [1.55, 4.4, 11.729], [1.551, 9.366, 11.745], [1.552, 14.318, 11.699], [4.655, 4.4, 11.729], [4.652, 9.366, 11.745], [4.652, 14.319, 11.699], [1.55, 4.953, 13.555], [1.549, 9.973, 13.534], [1.546, 14.924, 13.473], [4.656, 4.953, 13.556], [4.648, 9.973, 13.534], [4.656, 14.924, 13.473], [1.552, 1.88, 13.438], [1.554, 6.849, 13.561], [1.555, 11.872, 13.589], [4.657, 1.88, 13.439], [4.661, 6.849, 13.562], [4.654, 11.872, 13.588], [0.002, 2.478, 14.238], [0.004, 7.479, 14.398], [0.001, 12.538, 14.421], [3.104, 2.491, 14.21], [3.107, 7.466, 14.388], [3.104, 12.539, 14.422], [-0.0, 4.319, 14.388], [-0.005, 9.353, 14.371], [-0.003, 14.388, 14.354], [3.102, 4.324, 14.378], [3.098, 9.338, 14.383], [3.1, 14.399, 14.363], [3.098, 3.87, 16.667], [3.195, 6.824, 17.256], [3.073, 9.731, 16.556], [3.211, 12.588, 17.353], [3.098, 15.418, 16.412], [-0.001, 3.972, 16.673], [0.09, 6.884, 17.221], [-0.028, 9.785, 16.533], [0.107, 12.641, 17.385], [-0.006, 15.48, 16.429], [0.095, 2.198, 19.441], [0.119, 5.078, 20.202], [0.126, 8.101, 19.943], [0.129, 11.128, 20.047], [0.114, 14.232, 20.19], [3.2, 2.458, 19.927], [3.218, 5.405, 20.038], [3.232, 8.409, 20.005], [3.229, 11.368, 20.045], [3.219, 14.42, 20.096], [3.205, 3.312, 23.007], [3.205, 6.296, 23.007], [3.205, 9.28, 23.007], [3.205, 12.263, 23.007], [3.205, 15.247, 23.007], [0.102, 4.059, 23.007], [0.102, 7.042, 23.007], [0.102, 10.026, 23.007], [0.102, 13.009, 23.007], [0.102, 15.993, 23.007], [0.102, 1.821, 25.94], [0.102, 4.804, 25.94], [0.102, 7.788, 25.94], [0.102, 10.772, 25.94], [0.102, 13.755, 25.94], [3.205, 2.567, 25.94], [3.205, 5.55, 25.94], [3.205, 8.534, 25.94], [3.205, 11.517, 25.94], [3.205, 14.501, 25.94]]}, "structure_relaxed_by_DFT": {"cell_angstrom": [[6.206, 0.0, 0.0], [0.0, 14.918, 0.0], [0.0, 0.0, 31.441]], "elements": ["Al", "Al", "Al", "Al", "Al", "Al", "N", "N", "N", "N", "N", "N", "Al", "Al", "Al", "Al", "Al", "Al", "N", "N", "N", "N", "N", "N", "Al", "Al", "Al", "Al", "Al", "Al", "N", "N", "N", "N", "N", "N", "Al", "Al", "Al", "Al", "Al", "Al", "N", "N", "N", "N", "N", "N", "Al", "Al", "Al", "Al", "Al", "Al", "N", "N", "N", "N", "N", "N", "Al", "Al", "Al", "Al", "Al", "Al", "N", "N", "N", "N", "N", "N", "Al", "Al", "Al", "Al", "Al", "Al", "N", "N", "N", "N", "N", "N", "Al", "Al", "Al", "Al", "Al", "Al", "N", "N", "N", "N", "N", "N", "Sn", "Sn", "Sn", "Sn", "Sn", "Sn", "Sn", "Sn", "Sn", "Sn", "Sn", "Sn", "Sn", "Sn", "Sn", "Sn", "Sn", "Sn", "Sn", "Sn", "Sn", "Sn", "Sn", "Sn", "Sn", "Sn", "Sn", "Sn", "Sn", "Sn", "Sn", "Sn", "Sn", "Sn", "Sn", "Sn", "Sn", "Sn", "Sn", "Sn"], "positions_angstrom": [[0.0, 5.099, 5.695], [0.0, 10.072, 5.695], [0.0, 0.127, 5.695], [3.103, 5.099, 5.695], [3.103, 10.072, 5.695], [3.103, 0.127, 5.695], [0.0, 1.876, 5.5], [0.0, 6.848, 5.5], [0.0, 11.821, 5.5], [3.103, 1.876, 5.5], [3.103, 6.848, 5.5], [3.103, 11.821, 5.5], [1.552, 2.459, 6.265], [1.552, 7.432, 6.265], [1.552, 12.405, 6.265], [4.654, 2.459, 6.265], [4.654, 7.432, 6.265], [4.654, 12.405, 6.265], [1.552, 4.358, 6.333], [1.552, 9.331, 6.333], [1.552, 14.304, 6.333], [4.655, 4.358, 6.333], [4.655, 9.331, 6.333], [4.655, 14.304, 6.333], [1.552, 4.988, 8.169], [1.552, 9.961, 8.169], [1.552, 0.015, 8.169], [4.654, 4.988, 8.169], [4.654, 9.961, 8.169], [4.654, 0.015, 8.169], [1.551, 1.901, 8.143], [1.551, 6.874, 8.143], [1.551, 11.846, 8.143], [4.654, 1.901, 8.143], [4.654, 6.874, 8.143], [4.654, 11.846, 8.143], [0.0, 2.483, 9.022], [0.0, 7.455, 9.022], [0.0, 12.428, 9.022], [3.103, 2.483, 9.022], [3.103, 7.455, 9.022], [3.103, 12.428, 9.022], [0.0, 4.38, 9.022], [0.0, 9.353, 9.022], [0.0, 14.326, 9.022], [3.103, 4.38, 9.022], [3.103, 9.353, 9.022], [3.103, 14.326, 9.022], [0.002, 4.991, 10.827], [0.002, 9.942, 10.833], [0.002, 14.915, 10.815], [3.105, 4.989, 10.83], [3.105, 9.943, 10.831], [3.105, 14.918, 10.814], [0.002, 1.897, 10.803], [0.003, 6.887, 10.839], [0.003, 11.838, 10.84], [3.105, 1.9, 10.804], [3.106, 6.885, 10.839], [3.106, 11.837, 10.838], [1.552, 2.508, 11.659], [1.555, 7.464, 11.738], [1.555, 12.431, 11.727], [4.658, 2.508, 11.659], [4.658, 7.464, 11.738], [4.657, 12.431, 11.726], [1.552, 4.401, 11.712], [1.555, 9.365, 11.731], [1.556, 14.318, 11.683], [4.659, 4.401, 11.712], [4.656, 9.364, 11.731], [4.655, 14.318, 11.683], [1.556, 4.95, 13.552], [1.56, 9.968, 13.533], [1.552, 14.917, 13.474], [4.659, 4.95, 13.552], [4.655, 9.968, 13.533], [4.662, 14.917, 13.474], [1.555, 1.878, 13.42], [1.556, 6.85, 13.552], [1.562, 11.866, 13.568], [4.658, 1.878, 13.42], [4.664, 6.85, 13.552], [4.656, 11.866, 13.567], [0.004, 2.453, 14.256], [0.007, 7.478, 14.414], [0.006, 12.528, 14.417], [3.106, 2.474, 14.237], [3.11, 7.46, 14.414], [3.11, 12.534, 14.426], [0.005, 4.304, 14.362], [0.004, 9.353, 14.355], [0.004, 14.369, 14.323], [3.108, 4.313, 14.346], [3.107, 9.334, 14.365], [3.107, 14.389, 14.341], [3.103, 3.942, 16.683], [3.145, 6.851, 17.235], [3.106, 9.756, 16.556], [3.137, 12.636, 17.288], [3.111, 15.502, 16.4], [0.0, 4.047, 16.637], [0.04, 6.928, 17.18], [0.004, 9.821, 16.538], [0.034, 12.706, 17.342], [0.007, 15.578, 16.436], [0.062, 2.14, 19.198], [0.07, 4.978, 20.153], [0.051, 8.064, 19.917], [0.056, 11.122, 19.991], [0.046, 14.29, 20.216], [3.165, 2.269, 19.374], [3.17, 5.143, 20.127], [3.153, 8.244, 19.943], [3.158, 11.25, 19.932], [3.15, 14.318, 20.128], [3.182, 3.256, 22.938], [3.182, 6.239, 22.938], [3.182, 9.223, 22.938], [3.182, 12.207, 22.938], [3.182, 15.19, 22.938], [0.079, 4.002, 22.938], [0.079, 6.985, 22.938], [0.079, 9.969, 22.938], [0.079, 12.952, 22.938], [0.079, 15.936, 22.938], [0.079, 1.764, 25.872], [0.079, 4.748, 25.872], [0.079, 7.731, 25.872], [0.079, 10.715, 25.872], [0.079, 13.698, 25.872], [3.182, 2.51, 25.872], [3.182, 5.494, 25.872], [3.182, 8.477, 25.872], [3.182, 11.461, 25.872], [3.182, 14.444, 25.872]]}, "work_of_adhesion_is_capped": "The calculated work to part is larger than the metal's own work of cohesion, so the work of adhesion is the latter. The work to part is the interface's, and a margin of under about 0.1 J/m² doesn't settle which would break first.", "run_times": ["search of a film's placings with PET-MAD (136 atoms): 84 s on 16 vCPUs (AMD EPYC).", "r²SCAN+rVV10 relaxation of a slab, 5 runs (40 to 136 atoms): 68 to 2,274 s each on 16 vCPUs (AMD EPYC, Intel Xeon).", "r²SCAN+rVV10 levels of a slab (136 atoms): 59 s on 16 vCPUs (AMD EPYC)."]}